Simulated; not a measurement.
{"material": "amorphous SiO₂/largely crystalline HfO₂ with an oxide layer of 50% B and 50% In", "family": "dipole layers between amorphous silica and largely crystalline hafnia", "design": {"dopant": "B", "codopant": "In", "share": 50}, "added_cations_1e14_per_cm2": {"B": 3.63, "In": 3.63}, "method": "Learned potentials made this structure. NEP89 quenched the two films, and PET-MAD relaxed them, and then, with every mass set to 25 u, melted the middle of the stack at 5000 K, held it at 3200 K for 4.5 ps, cooled it to 1400 K in 9 ps and then to 100 K, and relaxed it. r²SCAN at 500 eV (PAW, Γ point, dipole correction) then relaxed it for up to 12 steps, towards 0.12 eV/Å. Atoms tagged 0 stayed where the potentials put them, and those tagged 2 moved as one body. The undoped stacks' and crystalline oxides' values were calculated beforehand in the DFT code, with the same PAW files. A threshold shift is the vacuum step of a blank, which is the same stack with a layer of HfO₂, less this stack's.", "check_against_measurements": "This method missed its check: for six elements, differences between mean shifts were 0.32 V off, where 0.25 was allowed and predicting no change gives 0.44. That supports a large change's direction, and not its size. The other quantities are unchecked. No measured shift was compared for B. No measured shift was compared for In.", "limits": "There is no silicon channel, gate metal or fixed charge, and the layer was put at the interface by hand. The potentials have no explicit long-range electrostatics. PET-MAD's energies favour large dipoles more than r²SCAN's do, so it probably exaggerates differences between layers. The slab's free faces can set its gap. The melt's height is fixed by an assumed volume for each oxide, which the added thickness mostly repeats.", "note": "This is one small glass. Its step scatters from glass to glass by 0.6 to 1.2 V, depending on the layer, so only the mean of many is a prediction. A state's shares are as the DFT code divides it among the atoms, and another division would give other shares.", "zero_of_the_shifts": "The blank only adds HfO₂ to HfO₂, which should shift nothing, yet its vacuum step lies 0.26 ± 0.05 V from that of the stack with no layer, for an unknown cause. So the zero of these shifts is unsure by about that much, and those from the blank were mostly more negative than the measured ones. This layer's mean shift is negative from the blank and positive from the stack with no layer, so the calculation doesn't show which way it moves a threshold.", "threshold_shift_of_all_cells_V": {"mean": -0.071, "standard_error": 0.074, "cells": 126, "mean_from_the_stack_with_no_layer": 0.189}, "r2SCAN": {"vacuum_step_hafnia_less_silica_eV": -0.166, "slab_gap_eV": 2.541, "highest_filled_state_shares": {"O": 0.95, "Si": 0.0, "Hf": 0.05, "In": 0.0, "B": 0.0}, "lowest_empty_state_shares": {"O": 0.51, "Si": 0.01, "Hf": 0.07, "In": 0.41, "B": 0.01}, "threshold_shift_V": -1.423, "largest_force_left_eV_per_angstrom": 0.091, "dopants": {"B": {"effective_coordination_number": 3.12, "oxygen_bond_angstrom": 1.395, "share_of_its_oxygens_on_Si": 0.09, "share_of_its_oxygens_on_Hf": 0.82}, "In": {"effective_coordination_number": 4.88, "oxygen_bond_angstrom": 2.13, "share_of_its_oxygens_on_Si": 0.44, "share_of_its_oxygens_on_Hf": 0.56}}, "Si_O_Si_bridges": 43, "oxygens_on_one_Si": 10, "O_O_bonds": 0}, "structure_from_the_learned_potentials": {"cell_angstrom": [10.5, 10.5, 28.0], "elements": "O Si O O Si O O O O O O O Si Si O O Si Si O O Si O O O O O O Si Si O Si Si O Si Si Si O Si O O O Si Si O O O O O Si Si O O Si Si O O O O O O Si O O O O Si O O O O Si O O O O Hf O O Hf O O O O O O O Hf O O O O O O Hf O O O O Hf O O O Hf Hf O O Hf Hf O O O O O O O O Hf O Hf O Hf Hf O Hf O Hf O Hf O Hf Hf O Hf O O Hf O Hf Hf O O Hf O Hf O O In B O B O O In In O O O O In O O B O B", "tags": "11101010001001110000010010011111101100010101111100010010000101001011001012222211221111222121212211221211112221111112122212222121211121212221121111111111111111111111", "positions_angstrom": [[2.188, 9.514, 17.997], [2.416, 9.16, 11.7], [10.276, 1.514, 10.486], [10.174, 3.996, 5.052], [6.252, 10.38, 13.73], [6.128, 1.006, 5.53], [5.475, 1.32, 9.974], [4.032, 7.667, 8.153], [0.287, 7.834, 7.368], [8.171, 8.088, 7.718], [6.336, 1.342, 14.442], [9.475, 1.37, 5.443], [5.433, 10.312, 6.424], [2.885, 3.997, 9.239], [9.871, 8.524, 9.749], [8.777, 10.174, 11.425], [9.619, 8.668, 8.118], [2.504, 10.096, 6.686], [2.319, 4.42, 5.43], [2.261, 8.677, 5.884], [0.765, 8.012, 5.824], [6.94, 7.058, 9.77], [1.303, 0.606, 6.313], [10.314, 9.224, 5.213], [6.498, 7.637, 12.319], [5.412, 8.695, 6.107], [7.575, 3.194, 5.354], [1.708, 4.901, 11.658], [4.869, 0.124, 10.893], [4.092, 3.622, 10.26], [6.626, 6.46, 11.225], [8.736, 1.188, 10.891], [10.08, 4.049, 9.652], [4.936, 7.294, 6.849], [4.478, 4.396, 11.622], [0.542, 2.874, 10.23], [6.409, 2.52, 7.656], [6.594, 1.3, 8.718], [6.242, 6.45, 7.296], [1.818, 2.757, 9.219], [8.523, 5.543, 8.276], [9.896, 9.015, 11.324], [10.264, 0.127, 6.097], [8.003, 1.276, 9.442], [3.123, 4.818, 12.47], [0.868, 9.584, 11.763], [5.106, 5.833, 11.233], [4.806, 9.346, 9.9], [9.132, 2.937, 5.76], [0.816, 5.0, 5.684], [6.099, 10.469, 7.907], [2.557, 8.242, 10.355], [6.217, 2.586, 6.031], [9.75, 4.507, 8.15], [2.885, 8.193, 12.953], [9.269, 3.171, 7.365], [0.504, 5.069, 7.282], [4.152, 6.164, 5.973], [0.719, 6.55, 5.12], [3.345, 0.029, 11.558], [3.755, 4.588, 6.203], [2.104, 5.209, 10.082], [2.544, 9.824, 8.278], [3.454, 4.271, 7.767], [9.545, 8.016, 12.571], [7.463, 6.754, 8.289], [5.415, 3.563, 12.588], [8.086, 2.121, 12.021], [3.888, 0.28, 6.283], [4.923, 3.544, 5.705], [3.476, 8.783, 9.145], [9.679, 10.195, 7.56], [0.301, 10.433, 17.162], [2.93, 2.552, 20.928], [0.204, 2.543, 21.123], [4.334, 7.793, 21.418], [2.962, 0.795, 22.879], [8.214, 0.795, 22.879], [0.224, 4.103, 16.765], [4.39, 8.254, 16.438], [0.198, 6.04, 21.127], [8.208, 4.294, 22.894], [9.958, 0.188, 14.99], [6.373, 2.902, 18.3], [4.851, 0.023, 16.591], [7.689, 5.325, 11.64], [9.581, 4.29, 21.418], [2.958, 4.292, 22.888], [0.523, 0.788, 22.938], [8.45, 4.299, 14.137], [2.921, 6.038, 20.931], [8.681, 3.767, 16.927], [8.171, 6.038, 20.933], [8.746, 6.043, 18.768], [8.181, 2.554, 20.932], [0.204, 9.538, 21.119], [3.966, 2.607, 16.803], [4.18, 7.68, 19.304], [1.672, 2.543, 22.51], [8.211, 7.791, 22.884], [5.9, 6.642, 15.374], [5.769, 7.798, 22.948], [7.085, 3.045, 13.461], [9.182, 8.789, 14.749], [9.444, 4.207, 19.287], [9.976, 6.065, 17.153], [4.334, 4.294, 21.418], [6.923, 2.546, 22.515], [5.45, 9.543, 21.126], [3.675, 6.387, 14.844], [9.165, 0.834, 19.301], [1.564, 6.904, 18.331], [9.449, 7.964, 19.131], [4.089, 4.267, 19.36], [8.596, 6.776, 14.792], [0.519, 7.791, 22.943], [7.534, 5.344, 15.865], [5.774, 0.794, 22.94], [9.586, 7.789, 21.415], [5.767, 4.294, 22.947], [8.173, 9.761, 18.432], [4.34, 0.796, 21.414], [2.959, 7.791, 22.885], [6.918, 6.043, 22.518], [5.455, 2.547, 21.125], [8.25, 2.552, 18.644], [5.447, 6.046, 21.132], [4.369, 9.498, 18.491], [2.928, 9.542, 20.93], [3.177, 6.012, 18.844], [0.386, 8.116, 17.399], [6.33, 9.273, 18.53], [1.67, 9.538, 22.51], [8.882, 8.756, 16.767], [8.18, 9.541, 20.931], [3.172, 2.55, 18.775], [0.516, 4.29, 22.944], [9.591, 0.79, 21.413], [6.921, 9.543, 22.512], [4.275, 0.866, 19.23], [1.402, 4.828, 15.248], [1.667, 6.038, 22.514], [7.173, 5.996, 17.728], [5.961, 1.995, 16.592], [5.845, 0.01, 12.184], [4.247, 5.914, 17.068], [4.896, 7.435, 13.47], [1.435, 0.16, 17.971], [7.638, 0.952, 17.272], [10.461, 0.827, 16.049], [5.019, 9.458, 14.446], [6.273, 3.689, 15.438], [9.13, 5.934, 12.942], [1.716, 6.761, 14.22], [1.619, 1.331, 18.569], [0.646, 8.031, 15.388], [0.764, 5.919, 12.504], [1.022, 3.437, 11.68], [3.309, 4.367, 15.984], [0.24, 2.149, 16.226], [7.529, 9.545, 14.072], [4.641, 6.8, 16.021], [1.949, 4.128, 17.882], [4.772, 9.422, 15.814]]}, "structure_after_r2SCAN": {"cell_angstrom": [10.5, 10.5, 28.0], "elements": "O Si O O Si O O O O O O O Si Si O O Si Si O O Si O O O O O O Si Si O Si Si O Si Si Si O Si O O O Si Si O O O O O Si Si O O Si Si O O O O O O Si O O O O Si O O O O Si O O O O Hf O O Hf O O O O O O O Hf O O O O O O Hf O O O O Hf O O O Hf Hf O O Hf Hf O O O O O O O O Hf O Hf O Hf Hf O Hf O Hf O Hf O Hf Hf O Hf O O Hf O Hf Hf O O Hf O Hf O O In B O B O O In In O O O O In O O B O B", "tags": "11101010001001110000010010011111101100010101111100010010000101001011001012222211221111222121212211221211112221111112122212222121211121212221121111111111111111111111", "positions_angstrom": [[2.537, 9.784, 17.865], [2.481, 9.28, 11.672], [10.354, 1.563, 10.38], [10.174, 3.996, 5.052], [6.461, 10.555, 13.624], [6.128, 1.006, 5.53], [5.455, 1.388, 9.919], [4.032, 7.667, 8.153], [0.287, 7.834, 7.368], [8.171, 8.088, 7.718], [6.563, 1.527, 14.305], [9.475, 1.37, 5.443], [5.433, 10.312, 6.424], [2.998, 4.066, 9.284], [9.903, 8.553, 9.733], [8.857, 10.267, 11.379], [9.619, 8.668, 8.118], [2.504, 10.096, 6.686], [2.319, 4.42, 5.43], [2.261, 8.677, 5.884], [0.765, 8.012, 5.824], [6.918, 7.021, 9.758], [1.303, 0.606, 6.313], [10.314, 9.224, 5.213], [6.685, 7.845, 12.239], [5.412, 8.695, 6.107], [7.575, 3.194, 5.354], [1.785, 4.948, 11.691], [4.923, 0.184, 10.863], [4.298, 3.842, 10.229], [6.706, 6.57, 11.275], [8.818, 1.267, 10.819], [10.159, 4.085, 9.633], [4.936, 7.294, 6.849], [4.581, 4.511, 11.675], [0.63, 2.934, 10.248], [6.409, 2.52, 7.656], [6.594, 1.3, 8.718], [6.242, 6.45, 7.296], [1.974, 2.794, 9.338], [8.523, 5.543, 8.276], [9.987, 9.126, 11.273], [10.264, 0.127, 6.097], [8.016, 1.28, 9.407], [3.189, 4.776, 12.498], [0.944, 9.74, 11.688], [5.149, 6.027, 11.466], [4.84, 9.381, 9.89], [9.132, 2.937, 5.76], [0.816, 5.0, 5.684], [6.099, 10.469, 7.907], [2.599, 8.299, 10.367], [6.217, 2.586, 6.031], [9.75, 4.507, 8.15], [2.999, 8.361, 12.921], [9.269, 3.171, 7.365], [0.504, 5.069, 7.282], [4.152, 6.164, 5.973], [0.719, 6.55, 5.12], [3.412, 0.139, 11.518], [3.755, 4.588, 6.203], [2.188, 5.256, 10.117], [2.544, 9.824, 8.278], [3.454, 4.271, 7.767], [9.696, 8.139, 12.519], [7.463, 6.754, 8.289], [5.558, 3.655, 12.564], [8.228, 2.264, 11.918], [3.888, 0.28, 6.283], [4.923, 3.544, 5.705], [3.504, 8.806, 9.143], [9.679, 10.195, 7.56], [0.642, 10.674, 17.019], [3.324, 2.822, 20.783], [0.598, 2.813, 20.978], [4.728, 8.063, 21.273], [3.356, 1.065, 22.734], [8.608, 1.065, 22.734], [0.5, 4.353, 16.735], [4.665, 8.427, 16.327], [0.592, 6.31, 20.982], [8.602, 4.564, 22.749], [10.198, 0.434, 14.887], [6.675, 3.13, 18.163], [5.15, 0.204, 16.475], [7.732, 5.409, 11.724], [9.975, 4.56, 21.273], [3.352, 4.562, 22.744], [0.918, 1.058, 22.793], [8.715, 4.474, 14.061], [3.316, 6.308, 20.786], [8.94, 4.077, 16.836], [8.566, 6.308, 20.788], [9.073, 6.308, 18.638], [8.575, 2.824, 20.788], [0.599, 9.808, 20.974], [4.267, 2.812, 16.663], [4.583, 7.922, 19.17], [2.066, 2.813, 22.365], [8.605, 8.061, 22.738], [6.133, 6.825, 15.183], [6.164, 8.068, 22.803], [7.305, 3.267, 13.364], [9.418, 9.027, 14.707], [9.825, 4.464, 19.126], [10.348, 6.338, 17.085], [4.728, 4.564, 21.273], [7.317, 2.816, 22.37], [5.845, 9.813, 20.981], [3.871, 6.579, 14.756], [9.525, 1.109, 19.161], [2.015, 7.178, 18.088], [9.832, 8.22, 19.013], [4.471, 4.514, 19.219], [8.861, 6.976, 14.768], [0.914, 8.061, 22.798], [7.752, 5.564, 15.77], [6.168, 1.064, 22.796], [9.98, 8.059, 21.27], [6.161, 4.564, 22.802], [8.513, 10.015, 18.358], [4.734, 1.066, 21.269], [3.353, 8.061, 22.74], [7.312, 6.313, 22.373], [5.849, 2.817, 20.98], [8.556, 2.806, 18.52], [5.842, 6.316, 20.987], [4.696, 9.755, 18.393], [3.323, 9.812, 20.785], [3.579, 6.265, 18.706], [0.74, 8.379, 17.299], [6.668, 9.557, 18.411], [2.065, 9.808, 22.365], [9.179, 9.004, 16.688], [8.575, 9.811, 20.786], [3.52, 2.808, 18.647], [0.911, 4.56, 22.799], [9.985, 1.06, 21.268], [7.315, 9.813, 22.367], [4.654, 1.141, 19.086], [1.621, 5.021, 15.17], [2.061, 6.308, 22.369], [7.497, 6.315, 17.598], [6.257, 2.178, 16.484], [5.974, 0.114, 12.09], [4.6, 6.068, 16.925], [5.043, 7.647, 13.367], [1.775, 0.425, 17.827], [7.964, 1.2, 17.158], [10.715, 1.076, 15.947], [5.221, 9.65, 14.336], [6.558, 3.863, 15.322], [9.292, 6.11, 12.9], [1.884, 6.923, 14.182], [1.962, 1.589, 18.433], [0.896, 8.307, 15.276], [0.916, 6.059, 12.471], [1.014, 3.526, 11.712], [3.56, 4.563, 15.858], [0.454, 2.399, 16.159], [7.748, 9.739, 13.992], [4.904, 6.986, 15.887], [2.283, 4.368, 17.776], [5.026, 9.598, 15.71]]}, "run_times": ["melt and quench of 2 cells with the learned potential PET-MAD, 64 runs (164 atoms): 2,041 to 6,182 s each on 4 vCPUs (AMD EPYC, Intel Xeon).", "r²SCAN relaxation, 128 runs (164 atoms): 115 to 1,090 s each on 16 vCPUs (AMD EPYC, Intel Xeon).", "HSE06 single point, 4 runs (164 atoms): 442 to 849 s each on 16 vCPUs (AMD EPYC, Intel Xeon)."]}